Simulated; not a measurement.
{"formula": "La4PdZn", "space_group": "P4/mcc", "property": "electric field gradients and quadrupole couplings", "method": {"name": "r²SCAN", "program": "our DFT code", "known_error": "These runs use our DFT code's usual PAW data, as the ground state did."}, "notes": ["The gradients are for atoms at rest. Vzz is the tensor's principal value of largest size. A coupling is the size of eQVzz/h, for the isotope's tabulated quadrupole moment Q (Stone, IAEA, INDC(NDS)-0833, 2021).", "The gradients are those of the magnetic state, whose order, uneven filling of the orbitals or slight distortion can give a site a gradient or an asymmetry that the structure's symmetry forbids. Where it makes a site's atoms differ, the largest is given. An NQR line leaves out the hyperfine field of that order, which would split it."], "caution": "Some of these results are doubtful; see the notes after them.", "values": {"sites": {"La": {"Vzz_1e21_V_per_m2": 10.6, "asymmetry": 0.78, "Vzz_axis": "at right angles to c", "isotope": "139La", "quadrupole_coupling_size_MHz": 52.9, "highest_NQR_line_MHz": 10.6}, "Pd": {"Vzz_1e21_V_per_m2": -3.39, "asymmetry": 0.0, "isotope": "105Pd", "quadrupole_coupling_size_MHz": 54.0, "highest_NQR_line_MHz": 16.2}, "Zn": {"Vzz_1e21_V_per_m2": 1.2, "asymmetry": 0.0, "isotope": "67Zn", "quadrupole_coupling_size_MHz": 3.54, "highest_NQR_line_MHz": 1.06}}}, "structure": {"cell": {"a": 7.384, "c": 6.667}, "sites": [["La", "8m", 0.171, 0.3208, 0], ["Pd", "2a", 0, 0, 0.25], ["Zn", "2c", 0.5, 0.5, 0.25]], "relaxed_in": "r²SCAN", "starting_structure": "a calculated one from the Alexandria database"}, "ground_state": {"method": "r²SCAN", "program": "our DFT code", "energy_above_hull_meV_per_atom": null, "magnetic_order": "antiferromagnetic"}, "notes_on_the_results": {"notes": ["The gradient at Pd is what is left of large parts that cancel. In our repeats of gradients over 0.3 × 10²¹ V/m² that passed our other checks, our DFT code's and VASP's sizes differed by over a quarter at 3 of 36 sites of Pd.", "At Pd and Zn, a coarser mesh of k-points may change the gradient by up to a quarter, or by 0.04 × 10²¹ V/m² where it is small.", "The remaining notes are on the crystal's structure and ground state.", "Only some starts reach its moments, and DFT often gives such a metal moments that the real one lacks, so this one's may not be real.", "We don't give the energy above the hull, which is in doubt."]}, "run_times": {"this_property": ["Our DFT code, r²SCAN single point with electric field gradients (12 atoms, 504 k-points, spin-polarised): 16 min on 4 vCPUs (Intel Xeon).", "Our DFT code, r²SCAN single point with electric field gradients on a coarser k-mesh as a check (12 atoms, 250 k-points, spin-polarised): 12 min on 4 vCPUs (Intel Xeon).", "Together these used 1.8 vCPU-hours."]}}